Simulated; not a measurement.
{"formula": "C6H6KLiO7", "space_group": "P-1", "property": "relaxed structure and formation energy", "method": {"name": "r²SCAN+rVV10", "program": "dft", "known_error": "On molecular and organic crystals with hydrogen in our tests, none with a Hubbard U, it put 14 formation energies 0.1 eV per atom below their measured enthalpies, and made volumes 5% too small, on average. Its competing phases and elements may have used one too. Put on one zero, their energies agreed within 0.13 meV per atom in nine of ten, but about one magnetic run in fifty ended in another state."}, "notes": ["The hull is built from a list of measured and predicted phases of these elements, in the same method. Most of those were relaxed by a learned potential and then loosely by DFT, which in a few left the potential's cell as it was.", "The formation energy leaves out zero-point energy, which matters with so much hydrogen.", "An organic compound can lie far above the hull and still keep, since its bonds change only over high barriers.", "The groups are judged by their atoms' distances, and leave out bonds to metals.", "A label such as H1 counts that element's sites, in the structure's order.", "Our list of phases has no other structure of this formula, so none was compared.", "The gap in r²SCAN+rVV10 is typically 20 to 30% too narrow, by our tests."], "values": {"formation_energy_eV_per_atom": -1.029, "energy_above_hull_meV_per_atom": 120, "cohesive_energy_eV_per_atom": 4.97, "band_gap_eV": 4.97, "gap_is_direct": false, "least_direct_gap_eV": 5.0, "density_g_per_cm3": 1.99, "volume_Å3_per_atom": 9.4, "magnetic_order": "none", "covalent_groups_of_non_metals_per_formula_unit": {"C6H6O7": 1}, "dimensions_of_bonding": 2, "is_polar": false, "nearest_neighbours_Å": {"H–O": 0.97, "H–C": 1.09, "C–O": 1.23, "Li–O": 1.86, "K–O": 2.68}, "neighbours": {"K": "9 O (8 at 2.68 to 2.94 and 1 at 3.32 Å) and 1 Li at 3.32 Å [1 more O at 3.45 Å]", "Li": "4 O at 1.86 to 2.03 Å [LiO₄, with angles of 94 to 139°]", "H1": "1 O at 0.97 Å, facing 1 O at 2.02 Å (O–H···O 145°)", "H2": "1 O at 1.03 Å, facing 1 O at 1.48 Å (O–H···O 162°)", "H3, H4, H5 and H6": "1 C at 1.09 to 1.10 Å", "C1, C4 and C5": "2 O at 1.23 to 1.31 Å (124 to 126° apart) and 1 C at 1.50 to 1.54 Å", "C2 and C6": "2 H at 1.09 to 1.10 Å (106° apart) and 2 C at 1.50 to 1.54 Å (C–C–C 117 to 120°)", "C3": "1 O at 1.42 Å and 3 C (1 at 1.53 and 2 at 1.54 Å)", "O1, O4 and O6": "1 C at 1.23 to 1.26 Å, 1 Li at 1.88 to 2.03 Å and 2 K at 2.68 to 2.94 Å", "O2": "1 C at 1.27 Å", "O3": "1 H at 0.97 Å, 1 C at 1.42 Å and 2 K at 2.90 and 3.32 Å", "O5": "1 H at 1.03 Å and 1 C at 1.31 Å", "O7": "1 C at 1.25 Å, 1 Li at 1.86 Å and 1 K at 2.87 Å"}, "shortest_distances_of_other_pairs_Å": {"K–C": 3.37, "K–K": 3.89, "Li–Li": 3.95}, "lowest_mixture_of_other_formulas": [{"formula": "H2O", "space_group": "R-3", "share_of_atoms": 0.357, "formation_energy_eV_per_atom": -1.067, "structure_is_from": "the Materials Project"}, {"formula": "KHCO3", "space_group": "P-1", "share_of_atoms": 0.286, "formation_energy_eV_per_atom": -1.664, "structure_is_from": "the Materials Project"}, {"formula": "C", "share_of_atoms": 0.214}, {"formula": "Li2CO3", "space_group": "C2/c", "share_of_atoms": 0.143, "formation_energy_eV_per_atom": -2.05, "structure_is_from": "the Materials Project"}], "energy_above_that_mixture_meV_per_atom": 120}, "measured": ["The calculation began from the structure of COD 2311996 (doi:10.1107/S2053229618012597).", "Measured: volume 9.89 Å³/atom (300 K, diffraction)."], "structure": {"cell": {"a": 6.185, "b": 6.2, "c": 10.762, "alpha": 93.02, "beta": 103.65, "gamma": 98.66}, "sites": [["K", "2i", 0.2119, 0.295, 0.512], ["Li", "2i", 0.2675, 0.7979, 0.3712], ["H", "2i", 0.1387, 0.4776, 0.8074], ["H", "2i", 0.1667, 0.6949, 0.1306], ["H", "2i", 0.1806, 0.8361, 0.9277], ["H", "2i", 0.3324, 0.1531, 0.1303], ["H", "2i", 0.3902, 0.0366, 0.9007], ["H", "2i", 0.5135, 0.6645, 0.9487], ["C", "2i", 0.0686, 0.0526, 0.7903], ["C", "2i", 0.242, 0.9171, 0.8516], ["C", "2i", 0.3173, 0.7473, 0.7693], ["C", "2i", 0.3606, 0.4821, 0.1952], ["C", "2i", 0.359, 0.8417, 0.6462], ["C", "2i", 0.4613, 0.3006, 0.1457], ["O", "2i", 0.0174, 0.9672, 0.3282], ["O", "2i", 0.0259, 0.1897, 0.8695], ["O", "2i", 0.155, 0.5523, 0.7321], ["O", "2i", 0.264, 0.7349, 0.5399], ["O", "2i", 0.27, 0.5951, 0.1031], ["O", "2i", 0.355, 0.5166, 0.3079], ["O", "2i", 0.488, 0.0225, 0.6625]], "relaxed_in": "r²SCAN+rVV10", "before_relaxation": {"source": "one from the Crystallography Open Database, whose cell is measured, but whose atoms' places may be assumed or poorly refined", "space_group": "P-1", "cell": {"a": 6.277, "b": 6.317, "c": 10.832, "alpha": 93.05, "beta": 102.75, "gamma": 96.05}, "sites": [["K", "2i", 0.2016, 0.2883, 0.4954], ["Li", "2i", 0.26, 0.807, 0.378], ["H", "2i", 0.1337, 0.4792, 0.8003], ["H", "2i", 0.1596, 0.6866, 0.129], ["H", "2i", 0.2438, 0.8816, 0.9437], ["H", "2i", 0.3681, 0.1844, 0.0969], ["H", "2i", 0.4008, 0.0769, 0.867], ["H", "2i", 0.4372, 0.5893, 0.9244], ["C", "2i", 0.0484, 0.0361, 0.7995], ["C", "2i", 0.2594, 0.9418, 0.8484], ["C", "2i", 0.3182, 0.7611, 0.7655], ["C", "2i", 0.353, 0.4754, 0.2047], ["C", "2i", 0.3622, 0.8384, 0.6391], ["C", "2i", 0.4864, 0.3269, 0.1489], ["O", "2i", 0.0093, 0.927, 0.3164], ["O", "2i", 0.0356, 0.1983, 0.8698], ["O", "2i", 0.1521, 0.5852, 0.7194], ["O", "2i", 0.2394, 0.7476, 0.5415], ["O", "2i", 0.2634, 0.5988, 0.127], ["O", "2i", 0.3771, 0.5415, 0.3193], ["O", "2i", 0.4946, 0.0102, 0.6513]]}}, "notes_on_the_results": {"notes": ["DFT reaches this structure both by itself and after a learned potential has taken the relaxation's first steps. No distortion of lower symmetry was looked for, except any that an order of spins or orbitals brings, so the crystal may be unstable against one.", "The strongest bonds, judged by their lengths, form layers, and the shortest contact between those is H–H at 2.30 Å. Between atoms other than H it is O–O at 3.36 Å.", "The formation energy is relative to bcc K, bcc Li, H₂ molecules, graphite and O₂ molecules.", "The relaxed crystal is itself among the listed phases, and the Materials Project or the COD lists a sample in its space group.", "No moments survive from a start with parallel spins.", "The band gap is indirect, from a point near k = (0.36, 0.4, 0.11) to the zone-boundary point k = (−0.5, 0.5, 0.5). The least direct gap lies at a point near k = (−0.52, 0.47, 0.14). Here k is in the reciprocal axes of the conventional cell."]}, "run_times": {"relaxation_and_ground_state": ["The learned potential PET-MAD, first guess at the structure, which DFT may not use (42 atoms): 29 s on 4 vCPUs (AMD EPYC).", "r²SCAN+rVV10 single point, 2 runs (42 atoms, 24 k-points, spin-polarised): 11 to 15 s each on 16 vCPUs (AMD EPYC).", "r²SCAN+rVV10 relaxation, 4 runs (42 atoms): from 12 s (18 k-points, 7 steps) to 32 s (24 k-points, 14 steps) on 16 vCPUs (AMD EPYC), summing to 91 s.", "r²SCAN+rVV10 single point with band energies, 3 runs (42 atoms, 24 k-points): from 9 s (bands at 15 k-points) to 22 s (bands at 109 k-points) on 16 vCPUs (AMD EPYC), summing to 47 s.", "Together these used 46 vCPU-minutes."]}}